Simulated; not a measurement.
{"formula": "TiVB", "space_group": "Cmcm", "property": "orbital make-up of the electronic states", "method": {"name": "r²SCAN, with Löwdin's projections of the states", "program": "our DFT code", "known_error": "In our tests on 61 crystals, our DFT code and VASP agreed within 0.05 eV on a centre and 1 point on a share nine times in ten, but another choice of orbitals often changes a share by 10 to 60% of itself, and typically moves a centre by 0.1 eV, or by 0.3 for an early metal's d and 0.7 for a metal's p."}, "notes": ["Our DFT code projects the states on free atoms' orbitals, made orthogonal by Löwdin's method, and our own script averages over energy, so counts and shares are approximate.", "A shell's centre is the mean energy of the middle 80% of its filled states, over all its element's atoms, and its marks are the means around their 10% and 90% points. Its count includes its share of the bonds, so a formally empty shell has one too.", "Energies are from the Fermi level, and states are counted down to −17 eV. A shell may have gaps between its marks, so its centre is a mean and needn't be a level. Weight in a distant band can pull a mark far out, and the centre too.", "Densities of states are of both spins, and are converged to about 5%, except beside narrow peaks and in dips. Those at the Fermi level are averaged over about 0.1 eV, so beside a steep edge they take in its tail.", "The rest of the states lies in shells that aren't named, such as most elements' outer s, or in no orbital, as between the atoms. Most metals' empty p shells aren't projected on, so their neighbours' counts and shares take in part of that weight.", "The remaining notes are on the crystal's structure and ground state.", "r²SCAN can give a metal moments that are too large, or that the real one lacks, and can choose the wrong order."], "values": {"filled_shells": {"Ti 3d": {"electrons_per_atom": 2.9, "centre_eV": -1.92, "lower_mark_eV": -5.3, "upper_mark_eV": -0.3}, "V 3d": {"electrons_per_atom": 3.8, "centre_eV": -1.56, "lower_mark_eV": -2.8, "upper_mark_eV": -0.5}, "B 2p": {"electrons_per_atom": 2.7, "centre_eV": -3.6, "lower_mark_eV": -7.8, "upper_mark_eV": -1.3}}, "states_at_the_fermi_level_per_eV_per_atom": 0.75, "mean_states_per_eV_per_atom_in_ranges_from_the_fermi_level": {"−1.5 to 0 eV": 0.87, "−0.3 to 0 eV": 0.66, "0 to 0.3 eV": 0.62, "0 to 1.5 eV": 0.59}, "shares_at_the_fermi_level_percent": {"V 3d": 46, "Ti 3d": 39, "B 2p": 5, "the rest": 10}, "states_at_the_fermi_level_per_eV_per_atom_of_its_element": {"Ti 3d": 0.88, "V 3d": 1.04, "B 2p": 0.12}}, "structure": {"cell": {"a": 3.215, "b": 14.563, "c": 3.044}, "sites": [["Ti", "4c", 0, 0.086, 0.25], ["V", "4c", 0, 0.2984, 0.25], ["B", "4c", 0, 0.4676, 0.25]], "relaxed_in": "r²SCAN", "starting_structure": "a calculated one from the Alexandria database"}, "ground_state": {"method": "r²SCAN", "program": "our DFT code", "energy_above_hull_meV_per_atom": 63, "magnetic_order": "antiferromagnetic"}, "notes_on_the_results": {"notes": ["Within 1.5 eV of the Fermi level the density of states, per eV and atom and averaged over about 0.1 eV, is highest (1.51) at −1.35 eV. It stays above half of that from −2.43 to −0.63 eV, which reaches beyond those 1.5 eV. Within 1.5 eV of the Fermi level it is lowest (0.39) at +0.90 eV."]}, "run_times": {"this_property": ["Our DFT code, r²SCAN single point with density of states (12 atoms, 320 k-points, 2,025-point k-mesh for the density of states, spin-polarised): 71 s on 16 vCPUs (AMD EPYC)."]}}